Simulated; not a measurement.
{"film": "amorphous In–Ga–Zn oxide (In:Ga:Zn = 2:2:1)", "defect": "an added H₂ molecule", "series": "H₂ molecules in amorphous In–Ga–Zn oxide (In:Ga:Zn = 2:2:1), from site to site", "method": "Plane-wave PAW DFT in our DFT code, at the one k-point (¼, ¼, ¼) and at the film's own fixed lattice. r²SCAN found the structures, with the middle of a smooth cutoff at 330 eV in the searches and then at 540 eV. HSE06, DD-PBE0 and HISS are single points at those structures, at 510 eV. DD-PBE0 has 1/ε∞ = 0.278 of exact exchange, by the film's calculated ε∞, and HISS is a double range-separated hybrid. An even number of electrons was relaxed without spin, and then tested for a lower magnetic state in r²SCAN, but in the hybrids only at saddles with a narrow gap. \"HSE06, relaxed\" is no single point, but has each structure converged again in HSE06. At each charge DFT relaxed starting structures about the site, and for a full shell that stayed there a learned potential proposed more. The lowest form at the site was taken, which needn't be the lowest in the cell. Where hops were searched, it then settled, step by step, into any lower minimum that it reaches with its electrons kept, either over less than 0.2 eV or, if that minimum is no hop away, by a way no higher than its lowest hop. Values are for the settled form unless they say otherwise. Only intact H₂ was searched, and a split pair may lie lower. Its turning is treated as a harmonic vibration, which is crude in a wide void. A formation energy has the Fermi level at the conduction edge, counts O from ½O₂ and H from ½H₂ at rest, and has Kumagai and Oba's correction for a charge's images. A level (q/q′) is the Fermi level at which those charges tie. Levels are counted from the same method's conduction edge in the perfect cell, with its atoms at rest, so a negative one is in the gap and a positive one in the band. That edge is at Γ, from a 2×2×2 mesh. Electrons that spread over more than a quarter of the atoms are the band's, and give no value. Atoms' shares and charges, lengths and harmonic wavenumbers are r²SCAN's. A free energy adds the ideal gas and three modes for each atom that comes or goes, and no other change in the film's vibrations or edges. To see whether the glass itself had relaxed, each full shell's form was undone, with any missing O put back in the best of up to 25 holes. A form one hop away wasn't, and may include such a gain. It's the end of one of the lowest few hops, and others may end lower. In, Ga and Zn count as bonded to O within 2.65, 2.35 and 2.5 Å, and to H within 2.45, 2.2 and 2.25. A bond to O is broken or made if it passes that by 0.15 Å on both sides. Coordinates are in Å from the O, the vacant site, the H or the middle of two H.", "film's_making": "The film is modelled by 8 cubic, periodic and stoichiometric cells of 168 atoms, with no surface and no hydrogen of their own. A learned potential cooled each from a melt, at 10 K/ps from 1,900 to 700 K, at no pressure. r²SCAN relaxed the cells to zero pressure, though a cube keeps a shear stress of about 1 GPa, and aged them: it put a vacancy (neutral, and +2) or a proton at each O, or a hydride beside each metal atom, relaxed, undid that and relaxed again, and kept any form that was over 0.04 eV lower with no O–O or metal–metal bond. A wider search can still find lower ones. A sputtered or ALD film isn't made so, and its structure may differ.", "known_errors": "At 34 sites r²SCAN's search was repeated with twice the effort and another seed. Of their 60 forms, 49 kept their energy within 0.05 eV. Seven came out lower, by up to 0.4 eV (about 30% of r²SCAN's gap), and four higher, by up to 0.75. Forms in five compositions were relaxed again in cells eight times as large, in r²SCAN at the lower cutoff and with no new search. Some bare vacancies then gave their electrons to the band, and fell by 0.4 to 1.5 eV (30% of r²SCAN's gap or more), so the small cell can hold forms that a film wouldn't. They were all three neutral ones whose filled level lay within 0.3 eV of the conduction edge, three of 13 from there to 0.7, and seven of nine at +1 within 0.6, but none of 13 deeper forms. With electrons kept at the defect, 39 levels moved by 0.05 eV (root mean square; 4% of that gap), and 81 formation energies by 0.06, but 20 others, in which more than five atoms move over 0.5 Å, by 0.18 (15%). At the same structures, 16 r²SCAN levels differed in VASP by 0.04 eV, and 40 formation energies by 0.07 (root mean squares; 3 and 5% of the gap). From each method's conduction edge, 29 levels lay on average 0.57 eV higher in r²SCAN than in the RPA with G₀W₀'s edge, and 0.40 higher in HSE06 (19 and 14% of G₀W₀'s gap). DD-PBE0's and HISS's differed from the RPA's by 2 and 5% of it (root mean squares), though their gaps are 17% wider.", "lab_check": "We found no measured energy of H₂ in such a film, so that is unchecked. In crystalline ZnO, r²SCAN's harmonic H–H stretch was 1.4% under the one that measured lines imply.", "cell": {"atoms": "In28 Ga28 Zn14 O98", "side_Å": 12.85, "film's_density_g/cm³": 5.88}, "site": "cell 7, site 131, an O that was chosen beside its cell's widest void", "cell's_gap_eV": {"r²SCAN": 1.27, "HSE06": 2.4, "DD-PBE0": 3.38, "HISS": 3.34, "HSE06, relaxed": 2.41}, "charges": [{"charge": "0", "starting_structures": "33, of which 2 went to another place or bonding", "hydrogen_is": "H₂", "hydrogen": [{"nearest_O_Å": 2.554, "other_H_Å": 0.746, "Bader_charge_e": -0.04}, {"nearest_O_Å": 2.195, "other_H_Å": 0.746, "Bader_charge_e": 0.02}], "from_the_chosen_site_Å": 2.77, "film's_change": {"furthest_move": "Ga by 0.72 Å", "move_over_0.5_Å": "2 Ga and 1 Zn", "bonds_broken": "1 Ga–O and 1 Zn–O", "bonds_made": "2 Ga–O"}, "atoms_within_3.5_Å_xyz": "H -0.06 0.16 -0.33; H 0.06 -0.16 0.33; O -0.03 -1.36 2.17; O 0.79 2.39 1.27; O 1.90 1.78 -1.15; O -0.50 -1.73 -2.26; Zn -1.02 1.99 1.83; O -1.03 1.75 -2.07; Ga 2.35 1.64 0.63; Ga -1.38 -0.11 -2.65; O -2.77 0.15 -1.25; O 1.94 -2.28 -0.60; O 2.75 0.03 1.34; Ga -1.89 -1.20 2.20; In 0.24 3.13 -0.72; O -2.41 -2.10 0.68; In 0.72 -3.04 1.09; Ga 1.33 -1.89 -2.40; O -2.28 0.59 2.44; Ga -2.70 2.02 -0.92", "H's_wavenumbers_cm⁻¹": [4327, 480, 438, 421, 318, 191], "formation_energy_eV": {"r²SCAN": 0.09, "HSE06": 0.25, "DD-PBE0": 0.24, "HISS": 0.26, "HSE06, relaxed": 0.25}, "to_add_for_a_free_energy_eV": {"for its H, against 0.05 bar of H₂": {"100 °C": 0.57}}}], "note_on_the_runs": "A run of rough relaxations has up to four, with the time of all and the steps of the longest.", "run_times": ["rough r²SCAN relaxations of a search, in our DFT code, 12 runs (168 to 170 atoms): 57 to 537 s each on 8 vCPUs (AMD EPYC).", "relaxations with a learned potential, and not DFT (170 atoms): 8 s on one shared H100.", "r²SCAN relaxation and single point, in our DFT code, 2 runs (168 to 170 atoms): 181 to 188 s each on 8 vCPUs (AMD EPYC, Intel Xeon).", "single points in HSE06, DD-PBE0, HISS, with the search for lower states, in our DFT code, 2 runs (168 to 170 atoms): 37 to 45 s each on one H200.", "HSE06 relaxation and single point, in our DFT code, 2 runs (168 to 170 atoms): 31 s each on one H200.", "r²SCAN force constants by finite differences, in our DFT code (170 atoms): 547 s on 8 vCPUs (AMD EPYC).", "the molecule H₂ in each method, in our DFT code (2 atoms): 50 s on one H200.", "r²SCAN relaxation and single point, in our DFT code (168 atoms): 15 s on one H200.", "single points in r²SCAN, HSE06, DD-PBE0, HISS, with the search for lower states, in our DFT code (168 atoms): 126 s on one H200.", "single points in HSE06, with the search for lower states, in our DFT code (168 atoms): 37 s on one H200."]}